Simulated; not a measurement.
{"formula": "LaRhO3", "space_group": "Cmcm", "property": "Bader charges", "method": {"name": "r²SCAN, with Bader's analysis of the density", "program": "our DFT code", "known_error": "In our tests on over 100 crystals, our DFT code's and VASP's mean charges of an element differed by 0.01 e in the median, and by about 0.3 e at most, in perchlorates, where our DFT code's match a calculation with all the electrons."}, "notes": ["A Bader charge is not an oxidation state: in a salt it's usually smaller, and in an alloy it also counts how the atoms share the space.", "Our own script averages the atoms' charges, and gives any maximum of the density on a bond between two like atoms of a non-metal or metalloid to those atoms."], "caution": "The crystal's structure or ground state is in some doubt; see the notes after the results.", "structure": {"cell": {"a": 3.313, "b": 9.733, "c": 7.65}, "sites": [["La", "4c", 0, 0.2475, 0.25], ["Rh", "4a", 0, 0, 0], ["O", "4c", 0, 0.9242, 0.25], ["O", "8f", 0, 0.3716, 0.5467]], "relaxed_in": "r²SCAN", "starting_structure": "a calculated one from the Alexandria database"}, "values": {"mean_charges_e": {"La": 2.11, "Rh": 1.28, "O": -1.13}, "mean_basin_volumes_Å3": {"La": 16.3, "Rh": 12.0, "O": 11.1}}, "ground_state": {"method": "r²SCAN", "program": "our DFT code", "energy_above_hull_meV_per_atom": 65, "magnetic_order": "none"}, "notes_on_the_results": {"notes": ["The remaining notes are on the crystal's structure and ground state.", "The crystal lies 65 meV per atom above another structure of this formula, a measured one (COD 4511446) in space group Pnma.", "In our tests on compounds of Rh, Ir, Pd, Pt or Au with oxygen or a halogen, so narrow a gap in r²SCAN was typically 45 to 65% narrower than HSE06's, which may itself be too wide."]}, "run_times": {"this_property": ["Our DFT code, r²SCAN single point with Bader charges (10 atoms, 288 k-points): 17 s on 4 vCPUs (Intel Xeon)."]}}